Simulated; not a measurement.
{"formula": "ScCoGe3", "space_group": "Cmmm", "property": "relaxed structure and formation energy", "method": {"name": "r²SCAN", "program": "dft", "known_error": "On alloys and other crystals with few anions or none in our tests, it missed measured formation enthalpies by 0.05 eV per atom and volumes by 1.5% on average. Its competing phases and elements may have used any of our builds. Put on one zero, their energies agreed within 0.13 meV per atom in nine of ten, but about one magnetic run in fifty ended in another state."}, "notes": ["A learned potential took the relaxation's first steps, and DFT finished it. No distortion of lower symmetry was looked for, except any that an order of spins or orbitals brings, so the crystal may be unstable against one.", "The hull is built from a list of measured and predicted phases of these elements, in the same method. Most of those were relaxed by a learned potential and then loosely by DFT, which in a few left the potential's cell as it was.", "In our tests the cohesive energies of 22 transition metals missed by 0.4 eV per atom on average, and a compound carries its elements' errors in proportion.", "The states at the Fermi level are averaged over about 0.1 eV.", "A label such as Ge1 counts that element's sites, in the structure's order.", "The formation energy is relative to hcp Sc (ferromagnetic in r²SCAN, unlike the real metal; the moments lower that metal by about 40 meV per Sc atom), ferromagnetic fcc Co (lower in r²SCAN than its usual form) and diamond Ge.", "Our list of phases has no other structure of this formula, so none was compared.", "r²SCAN puts the magnetic metals Cr, Fe and Co too low in energy beside many of their compounds, so one that has been made can seem unstable, most of all where that element is among its competing phases. In our tests, the formation energies of CoSb, Co₂P, Zr₂Co, HfCo₂, FeGe, FeSi and Cr₃Si lay about 0.1 to 0.2 eV per atom above measured ones, but those of Pt's alloys with Cr or Fe (CrPt₃, FePt, FePt₃ and Fe₃Pt) lay about as far below."], "structure": {"cell": {"a": 3.98, "b": 21.318, "c": 3.948}, "sites": [["Sc", "4i", 0, 0.168, 0], ["Co", "4j", 0, 0.3885, 0.5], ["Ge", "4i", 0, 0.4421, 0], ["Ge", "4j", 0, 0.0585, 0.5], ["Ge", "4j", 0, 0.2848, 0.5]], "relaxed_in": "r²SCAN", "before_relaxation": {"source": "a calculated one from the Alexandria database", "space_group": "Cmmm", "cell": {"a": 4.035, "b": 21.442, "c": 3.975}, "sites": [["Sc", "4i", 0, 0.1688, 0], ["Co", "4j", 0, 0.3884, 0.5], ["Ge", "4i", 0, 0.4418, 0], ["Ge", "4j", 0, 0.0589, 0.5], ["Ge", "4j", 0, 0.2844, 0.5]]}}, "values": {"formation_energy_eV_per_atom": -0.384, "energy_above_hull_meV_per_atom": 39, "cohesive_energy_eV_per_atom": 4.46, "band_gap_eV": 0.0, "states_at_fermi_level_per_eV_per_atom": 0.5, "unenhanced_sommerfeld_coefficient_mJ_per_K2_per_mol_of_atoms": 1.19, "density_g_per_cm3": 6.38, "volume_Å3_per_atom": 16.75, "magnetic_order": "none", "dimensions_of_bonding": 3, "is_polar": false, "nearest_neighbours_Å": {"Co–Ge": 2.21, "Sc–Ge": 2.98}, "neighbours": {"Sc": "10 Ge at 2.98 to 3.18 Å and 4 Co at 3.05 Å", "Co": "5 Ge (1 at 2.21, 2 at 2.28 and 2 at 2.29 Å) and 4 Sc at 3.05 Å", "Ge1": "2 Co at 2.28 Å, 5 Ge (1 at 2.47 and 4 at 2.80 Å) and 2 Sc at 3.08 Å", "Ge2": "2 Co at 2.29 Å, 5 Ge (1 at 2.49 and 4 at 2.80 Å) and 2 Sc at 3.06 Å", "Ge3": "1 Co at 2.21 Å, 2 Ge at 2.48 Å and 6 Sc (4 at 2.98 and 2 at 3.18 Å)"}, "shortest_distances_of_other_pairs_Å": {"Sc–Sc": 3.95, "Co–Co": 3.95}, "lowest_mixture_of_other_formulas": [{"formula": "Sc4Co4Ge7", "space_group": "I4/mmm", "share_of_atoms": 0.75, "formation_energy_eV_per_atom": -0.565, "structure_is_from": "the Materials Project"}, {"formula": "Ge", "share_of_atoms": 0.25}], "energy_above_that_mixture_meV_per_atom": 39}, "notes_on_the_results": {"notes": ["The relaxed crystal is itself among the listed phases, one from Alexandria.", "No lower state came from starting with parallel or opposed spins."]}, "run_times": {"relaxation_and_ground_state": ["The learned potential PET-OMat, first guess at the structure, which DFT may not use (10 atoms): 10 s on 4 vCPUs (Intel Xeon).", "r²SCAN single point, 14 runs: from 7 s (10 atoms, 196 k-points, light settings) to 87 s (20 atoms, 135 k-points, spin-polarised, light settings) on 4 vCPUs, summing to 8.0 min.", "r²SCAN relaxation (10 atoms, 240 k-points, 5 steps): 17 s on 4 vCPUs (AMD EPYC 9R45).", "r²SCAN single point with band energies (10 atoms, 256 k-points, bands at 239 k-points): 14 s on 16 vCPUs (Intel Xeon).", "Together these used 38 vCPU-minutes."]}}